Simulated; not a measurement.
{"formula": "ZnGa2O4", "space_group": "Fd-3m", "property": "the elastic constants, and the bulk, shear and Young's moduli, in a hybrid", "method": {"name": "small strains in a hybrid, starting from the crystal as relaxed in B3LYP", "program": "dft", "run_in": "B3LYP", "as_run": ["The DFT code strained the relaxed crystal in B3LYP. Its stresses are corrected for a coarse k-mesh by runs of r²SCAN."], "in_general": "The crystal is strained slightly along each independent direction, in the hybrid that relaxed it and its own magnetic order. Each cell's atoms are relaxed on a coarse k-mesh, and r²SCAN's change of stress on a fine one corrects for that, except in a magnetic or correlated insulator, or where a strain nearly closes r²SCAN's gap. The moduli are Hill's means at 0 K. The DFT code relaxes the crystal and each strained cell's atoms, and gives the stresses. Our own scripts combine them and fit the constants."}, "notes": ["The DFT code strained the relaxed crystal in B3LYP. Its stresses are corrected for a coarse k-mesh by runs of r²SCAN."], "structure": {"origin_choice": 2, "cell": {"a": 8.41}, "sites": [["Zn", "8a", 0.125, 0.125, 0.125], ["Ga", "16d", 0.5, 0.5, 0.5], ["O", "32e", 0.2621, 0.2621, 0.2621]], "relaxed_in": "B3LYP", "starting_structure": "a calculated one from the Materials Project"}, "values": {"bulk_modulus_in_GPa": 183, "shear_modulus_in_GPa": 87, "Young's_modulus_in_GPa": 226}, "notes_on_the_results": {"notes": ["Elastic constants in GPa (atoms relaxed under strains of about 1%): C₁₁ = 256, C₁₂ = 147, C₄₄ = 120.", "A polycrystal, by Hill's mean: bulk modulus 183 GPa, shear modulus 87.4 GPa, Young's modulus 226 GPa, Poisson's ratio 0.29.", "Held at the hybrid's lattice and not its own, and with its atoms relaxed, r²SCAN gives a bulk modulus of 173 GPa and a shear modulus of 85.0 GPa."]}, "run_times": {"this_calculation": ["r²SCAN relaxation in a fixed cell for the elastic constants (14 atoms, 5×5×5 k-mesh, 3 steps): 10 s on 4 vCPUs (AMD EPYC).", "r²SCAN relaxation in a fixed cell for the elastic constants, 2 runs (14 atoms, 5×5×5 k-mesh, 5 steps): 11 to 25 s each on 16 vCPUs (AMD EPYC).", "B3LYP relaxation in a fixed cell for the elastic constants, 2 runs (14 atoms, 3×3×3 k-mesh): 58 s (3 steps) and 72 s (4 steps) on 16 vCPUs (AMD EPYC).", "r²SCAN single point for the elastic constants, 4 runs (14 atoms): from 2 s (3×3×3 k-mesh) to 10 s (5×5×5 k-mesh) on 4 vCPUs, summing to 21 s.", "Together these used 46 vCPU-minutes."]}}